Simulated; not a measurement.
{"formula": "BaV2O5(SeO3)", "space_group": "Pnma", "property": "relaxed structure and ground state", "method": {"name": "BLYP", "program": "dft", "in_general": "The crystal is relaxed with density functional theory in a plane-wave PAW code, using BLYP, a GGA functional, with spin. DFT starts from a learned potential's guess (PET-MAD or PET-OMat) where that lies near the starting structure, and from the starting structure too where the guess goes far. A few collinear magnetic orders are tried wherever a moment survives, and the relaxation keeps the starting symmetry unless such an order lowers it. All this is at 0 K, for perfectly ordered crystals, without zero-point energy, spin–orbit coupling, a Hubbard U or long-range dispersion forces."}, "values": {"volume_Å3_per_atom": 15.76, "density_g_per_cm3": 3.92, "formation_energy_eV_per_atom": -2.243, "band_gap_eV": 1.82, "least_direct_gap_eV": 1.82, "magnetic_order": "none"}, "structure": {"cell": {"a": 14.403, "b": 5.467, "c": 9.609}, "sites": [["Ba", "4c", 0.0786, 0.25, 0.2186], ["V", "4c", 0.2897, 0.25, 0.4582], ["V", "4c", 0.3337, 0.25, 0.0408], ["Se", "4c", 0.1073, 0.25, 0.7985], ["O", "4c", 0.2722, 0.25, 0.1892], ["O", "4c", 0.3065, 0.25, 0.623], ["O", "4c", 0.4453, 0.25, 0.0822], ["O", "4c", 0.4928, 0.25, 0.734], ["O", "8d", 0.1116, -0.0002, 0.9179], ["O", "8d", 0.1978, 0.0138, 0.4368]], "relaxed_in": "BLYP", "starting_structure": "a measured one from the Crystallography Open Database", "before_relaxation": {"space_group": "Pnma", "cell": {"a": 13.929, "b": 5.379, "c": 8.985}, "sites": [["Ba", "4c", 0.0768, 0.25, 0.1924], ["V", "4c", 0.2851, 0.25, 0.4332], ["V", "4c", 0.3419, 0.25, 0.0232], ["Se", "4c", 0.1009, 0.25, 0.779], ["O", "4c", 0.2772, 0.25, 0.18], ["O", "4c", 0.3011, 0.25, 0.6082], ["O", "4c", 0.4542, 0.25, 0.073], ["O", "4c", 0.4826, 0.25, 0.74], ["O", "8d", 0.1099, 0.0047, 0.9034], ["O", "8d", 0.1913, 0.0127, 0.4135]]}}, "measured": ["Measured at an unlisted temperature: a = 13.929 Å, b = 5.379 Å and c = 8.985 Å (Yeon et al., Inorganic Chemistry, 2011; COD 4327889). The relaxed volume is 12.4% larger. In the measured cell, the relaxed fractional coordinates put every atom within 0.24 Å of its measured place."], "notes_on_the_results": {"notes": ["Relaxed BaV₂O₅(SeO₃): space group Pnma, 48 atoms in the primitive cell, 15.76 Å³ per atom, 3.92 g/cm³", "Neighbours: Ba has 12 O at 2.71 to 3.33 Å. V1 has 5 O (1 at 1.60, 2 at 1.86 and 2 at 2.01 Å) [VO₅ square pyramid; 1 more O at 2.60 Å]. V2 has 4 O (1 at 1.65, 1 at 1.68 and 2 at 1.81 Å) [VO₄ tetrahedron, angles 105 to 112°]. Se has 3 O (1 at 1.68 and 2 at 1.79 Å) [SeO₃ trigonal pyramid]. O1 and O3 have 1 V at 1.65 to 1.68 Å and 1 Ba at 2.71 to 2.80 Å. O2 has 1 V at 1.60 Å and 2 Ba at 3.32 Å. O4 has 1 Se at 1.68 Å and 2 Ba at 2.92 Å. O5 has 1 Se at 1.79 Å, 1 V at 2.01 Å (Se–O–V 132°) and 2 Ba at 3.23 and 3.33 Å. O6 has 2 V at 1.81 and 1.86 Å (132° apart) and 1 Ba at 3.00 Å. The shortest V–V distance is 3.36 Å and Ba–V 3.81 Å.", "DFT ends in this structure both from the starting structure and from a learned potential's guess.", "Formation energy: −2.243 eV per atom, from bcc Ba (space group Im-3m), bcc V (space group Im-3m), trigonal Se (space group P3_121) and O₂ molecules.", "Magnetism: no moments survive from a start with parallel spins.", "Band gap (BLYP): 1.82 eV, direct, at Γ."]}, "run_times": {"this_calculation": ["The learned potential PET-OMat, first guess at the structure, which DFT may not use (48 atoms): 17 s on 4 vCPUs (AMD EPYC).", "BLYP single point, 2 runs (48 atoms, 16 k-points, spin-polarised): 80 to 92 s each on 4 vCPUs (AMD EPYC).", "BLYP single point (48 atoms, 48 k-points): 17 s on 16 vCPUs (Intel Xeon).", "BLYP relaxation, 3 runs (48 atoms): from 10 s (8 k-points, 2 steps) to 44 s (12 k-points, 10 steps) on 16 vCPUs (Intel Xeon), summing to 94 s.", "BLYP single point with band energies, 2 runs (48 atoms, 16 k-points): 10 s (bands at 8 k-points) and 28 s (bands at 36 k-points) on 16 vCPUs (Intel Xeon).", "Together these used 52 vCPU-minutes."]}}